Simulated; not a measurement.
{"formula": "CH3NdO7S", "space_group": "P4_1", "property": "band gap", "method": {"name": "HSE06, without phonons or spin–orbit coupling", "program": "our DFT code"}, "notes": ["Real 4f levels can lie within the gap, and absorb light below it.", "The remaining notes are on the crystal's structure and ground state.", "Nd is calculated as trivalent, with its 4f electrons held in the core, so their moment and levels are left out. Its PAW file is pslibrary's, regenerated with an added f projector that was set by agreement with VASP."], "values": {"band_gap_eV": 6.44, "gap_type": "indirect, but nearly direct", "valence_top_at": "M", "conduction_bottom_at": "Γ", "least_direct_gap_eV": 6.45, "least_direct_gap_at": "M"}, "structure": {"cell": {"a": 6.878, "c": 11.582}, "sites": [["Nd", "4a", 0.1104, 0.3564, 0], ["H", "4a", 0.008, 0.8398, 0.0435], ["H", "4a", 0.1701, 0.5954, 0.226], ["H", "4a", 0.3731, 0.5363, 0.1799], ["C", "4a", 0.0953, 0.8473, 0.9644], ["S", "4a", 0.2541, 0.3851, 0.6895], ["O", "4a", 0.0124, 0.8536, 0.6765], ["O", "4a", 0.1321, 0.3332, 0.7895], ["O", "4a", 0.1337, 0.4644, 0.5964], ["O", "4a", 0.1401, 0.6936, 0.9124], ["O", "4a", 0.2088, 0.6479, 0.3966], ["O", "4a", 0.2393, 0.5627, 0.1554], ["O", "4a", 0.3989, 0.5355, 0.7238]], "relaxed_in": "r²SCAN+rVV10", "starting_structure": "a measured one from the Crystallography Open Database"}, "ground_state": {"method": "r²SCAN+rVV10", "program": "our DFT code", "energy_above_hull_meV_per_atom": 34, "band_gap_eV": 5.06, "magnetic_order_without_4f_moments": "none"}, "notes_on_the_results": {"on_the_method": {"known_error": "In our tests on 19 crystals other than halides to which it gave over 6 eV, HSE06 missed the measured gap, mostly an edge of absorption, by 0.65 eV on average, and was usually too narrow."}}, "run_times": {"this_property": ["Our DFT code, HSE06 single point with band energies (52 atoms, 18 k-points, bands at 4 k-points): 5.1 min on 16 vCPUs (AMD EPYC)."]}}